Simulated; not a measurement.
{"formula": "In6SnBi4", "space_group": "P-6m2", "property": "optical response and colour of a metal", "method": {"name": "r²SCAN+rVV10", "program": "dft", "known_error": "In our tests on 21 metals, its reflectance near 633 nm missed the measured one by 4 percentage points in the median, but by 19 to 28 in copper, TiN and AuAl₂, and in an earlier test by 38 in VN."}, "notes": ["The spectrum is that of independent particles, without local fields or spin–orbit coupling. The free electrons' damping isn't calculated, but taken as 0.1 eV. The transitions between bands are smeared by 0.1 eV, and their lifetimes, which would smooth peaks and dips, are left out.", "A reflectance is a flat surface's at normal incidence, and the colour is that of its mirror reflection in daylight. They and ε are means over polarisations. The film is free-standing and has that mean ε, and the sunlight is AM1.5G. The sphere is far smaller than the wavelength, and a value for a range is a mean over photon energy. The dip is the lowest clear local minimum from 390 to 750 nm, and its place is only rough.", "The lowest plasmon is taken as the first energy at which ε₁ rises through zero with an ε₂ under 2, or under 5 if that zero is sharp. The strongest peak of energy loss can lie far higher. Over 8 eV ε₁ often grazes zero, so the plasmon can be many eV wide, and another zero could have counted. Its energy hasn't been tested against measurement."], "caution": "The crystal's structure or ground state is in some doubt; see the notes after the results.", "values": {"unscreened_plasma_energy_of_free_electrons_eV": 4.5, "least_unscreened_plasma_energy_over_polarisations_eV": 3.67, "polarisation_of_plasmon_and_onset": "along c", "lowest_plasmon_eV": 11.57, "interband_onset_eV": null, "reflectance_percent": {"450 nm": 78, "550 nm": 76, "633 nm": 75, "650 nm": 76}, "permittivity_at_633_nm": {"ε1": -22, "ε2": 25}, "dip_in_reflectance": {"wavelength_nm": 610, "reflectance_percent": 73}, "interband_ε2": {"0.5 eV": 244, "0.75 eV": 137, "1 eV": 95, "1.25 eV": 61, "1.5 eV": 41, "2 eV": 26, "3 eV": 11, "5 eV": 2.5}, "plasmonic_quality_−ε1/ε2_at_633_nm": 0.85, "colour_CIELAB": {"L*": 90, "a*": 0, "b*": -2, "C*": 2}, "sunlight_absorbed_by_an_opaque_piece_percent": 20, "daylight_through_a_10_nm_film_percent": 13, "width_of_hyperbolic_range_eV": 0.0, "absorption_of_a_small_sphere_in_water_um2_per_um3": {"400 to 700 nm": 7.3, "700 to 1350 nm": 1.8}, "mean_interband_ε2_from_800_to_2500_nm": 103}, "structure": {"cell": {"a": 10.586, "c": 3.324}, "sites": [["In", "3j", 0.5033, 0.4967, 0], ["In", "3k", 0.1505, 0.8495, 0.5], ["Sn", "1a", 0, 0, 0], ["Bi", "1c", "1/3", "2/3", 0], ["Bi", "3k", 0.8054, 0.1946, 0.5]], "relaxed_in": "r²SCAN+rVV10", "starting_structure": "a calculated one from the Alexandria database"}, "ground_state": {"method": "r²SCAN+rVV10", "program": "dft", "energy_above_hull_meV_per_atom": 139, "magnetic_order": "none"}, "notes_on_the_results": {"notes": ["The free electrons' plasma energy is 4.50 eV (3.7 across c and 5.8 along c). The plasmon is given for light polarised along c, where the crystal conducts best. With the transitions between bands, the lowest plasmon lies at 11.57 eV, where that polarisation's ε₁ rises through zero and ε₂, with the free electrons' part, is 0.29.", "For light polarised along c, the ε₂ of the transitions between bands is already over 1 at 0.3 eV, the lowest energy that is looked at, so no onset is given. A clear window, in which it stays under 1 just above the plasmon, is looked for only where the plasmon lies under 5 eV.", "At 633 nm, depending on the polarisation, it reflects 72% across c and 81% along c, a contrast of 9 points.", "The absorption of a small sphere of it in water has no strong, clear peak between 0.5 and 5 eV, but rises to 101 μm² per μm³ by 5 eV. The sphere's plasmon needs ε₁ near −3.5 and a small ε₂.", "From 0.3 eV, the lowest energy that is looked at, to 0.46 eV, ε₁ is negative for one polarisation and positive for another. But to count as hyperbolic it has to be larger in size than ε₂ in both, and no such range is 0.05 eV wide. Within that stretch it comes nearest at 0.30 eV, where ε is 107 + 307i across c and −148 + 364i along c.", "The remaining notes are on the crystal's structure and ground state.", "The crystal's relaxation moved far from the starting structure."]}, "run_times": {"this_property": ["r²SCAN+rVV10 single point with independent-particle optics (11 atoms, 208 k-points, 169 bands, k·p interpolation between the k-points): 2.7 min on 4 vCPUs (AMD EPYC)."]}}